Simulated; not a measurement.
{"material": "amorphous SiO₂/largely crystalline HfO₂ with an oxide layer of 75% Li and 25% Pb", "family": "dipole layers between amorphous silica and largely crystalline hafnia", "design": {"dopant": "Li", "codopant": "Pb", "share": 25}, "added_cations_1e14_per_cm2": {"Li": 5.44, "Pb": 1.81}, "method": "Learned potentials made this structure. NEP89 quenched the two films, and PET-MAD relaxed them, and then, with every mass set to 25 u, melted the middle of the stack at 5000 K, held it at 3200 K for 4.5 ps, cooled it to 1400 K in 9 ps and then to 100 K, and relaxed it. r²SCAN at 500 eV (PAW, Γ point, dipole correction) then relaxed it for up to 12 steps, towards 0.12 eV/Å. Atoms tagged 0 stayed where the potentials put them, and those tagged 2 moved as one body. The undoped stacks' and crystalline oxides' values were calculated beforehand in the DFT code, with the same PAW files. A threshold shift is the vacuum step of a blank, which is the same stack with a layer of HfO₂, less this stack's.", "check_against_measurements": "This method missed its check: for six elements, differences between mean shifts were 0.32 V off, where 0.25 was allowed and predicting no change gives 0.44. That supports a large change's direction, and not its size. The other quantities are unchecked. No measured shift was compared for Li. No measured shift was compared for Pb.", "limits": "There is no silicon channel, gate metal or fixed charge, and the layer was put at the interface by hand. The potentials have no explicit long-range electrostatics. PET-MAD's energies favour large dipoles more than r²SCAN's do, so it probably exaggerates differences between layers. The slab's free faces can set its gap. The melt's height is fixed by an assumed volume for each oxide, which the added thickness mostly repeats.", "note": "This is one small glass. Its step scatters from glass to glass by 0.6 to 1.2 V, depending on the layer, so only the mean of many is a prediction. A state's shares are as the DFT code divides it among the atoms, and another division would give other shares.", "zero_of_the_shifts": "The blank only adds HfO₂ to HfO₂, which should shift nothing, yet its vacuum step lies 0.26 ± 0.05 V from that of the stack with no layer, for an unknown cause. So the zero of these shifts is unsure by about that much, and those from the blank were mostly more negative than the measured ones.", "threshold_shift_of_all_cells_V": {"mean": -0.996, "standard_error": 0.079, "cells": 126, "mean_from_the_stack_with_no_layer": -0.726}, "r2SCAN": {"vacuum_step_hafnia_less_silica_eV": -0.86, "slab_gap_eV": 3.444, "highest_filled_state_shares": {"O": 0.76, "Si": 0.0, "Hf": 0.05, "Li": 0.0, "Pb": 0.18}, "lowest_empty_state_shares": {"O": 0.46, "Si": 0.0, "Hf": 0.14, "Li": 0.0, "Pb": 0.4}, "threshold_shift_V": -0.758, "largest_force_left_eV_per_angstrom": 0.099, "dopants": {"Li": {"effective_coordination_number": 3.33, "oxygen_bond_angstrom": 1.996, "share_of_its_oxygens_on_Si": 0.68, "share_of_its_oxygens_on_Hf": 0.74}, "Pb": {"effective_coordination_number": 3.94, "oxygen_bond_angstrom": 2.442, "share_of_its_oxygens_on_Si": 0.11, "share_of_its_oxygens_on_Hf": 0.89}}, "Si_O_Si_bridges": 41, "oxygens_on_one_Si": 14, "O_O_bonds": 0}, "structure_from_the_learned_potentials": {"cell_angstrom": [10.5, 10.5, 28.0], "elements": "O O O O Si O Si O O O O O Si O O Si Si Si O Si Si O O O Si O Si O O Si O O O Si O O O O O Si Si O O Si O O O O O Si Si O O O O O O Si Si O Si O O O Si Si O O Si O O Si O O Hf Hf O O O O O O O O O Hf Hf O Hf O Hf Hf Hf Hf O O Hf O Hf O O O O O O O O Hf Hf O Hf Hf Hf O O O Hf O O O O O O Hf O Hf O O O O O O Hf Hf O O O Hf O O O O Hf Hf Li Pb O Pb Li O O O Li Li Li O Li", "tags": "1011000011011110101110010000111011011111000100010111010000001110010100101121121211222112121112222122121112122222112222212112111112122121111222121111111111111", "positions_angstrom": [[3.739, 9.036, 9.351], [8.443, 6.073, 7.888], [6.142, 6.225, 12.306], [5.632, 10.318, 12.139], [9.724, 2.888, 8.369], [2.887, 0.908, 8.074], [4.263, 3.494, 7.041], [10.034, 6.24, 5.878], [1.254, 9.423, 9.744], [9.539, 10.418, 11.339], [4.219, 4.968, 6.375], [10.086, 6.634, 10.216], [4.563, 3.334, 10.086], [5.61, 4.529, 10.218], [2.878, 2.958, 13.752], [7.697, 0.242, 5.899], [10.298, 1.499, 13.785], [8.454, 5.959, 6.255], [7.516, 1.532, 11.58], [2.893, 5.368, 11.586], [2.976, 4.457, 14.391], [3.634, 6.554, 8.236], [2.22, 6.694, 6.072], [9.887, 2.302, 12.388], [1.938, 1.7, 6.987], [7.77, 4.581, 5.664], [6.352, 8.117, 6.158], [4.83, 7.526, 6.014], [5.656, 7.18, 9.95], [6.242, 0.716, 10.931], [7.843, 5.586, 10.325], [3.028, 2.708, 6.285], [8.907, 8.815, 9.1], [9.106, 5.677, 9.324], [8.655, 2.882, 7.182], [9.297, 1.991, 9.669], [3.487, 5.532, 13.108], [3.334, 3.859, 11.061], [2.783, 0.684, 10.778], [9.122, 1.45, 11.183], [7.491, 9.409, 8.542], [9.236, 10.458, 5.455], [0.541, 7.594, 7.973], [2.648, 10.347, 9.436], [6.641, 9.567, 5.426], [3.904, 3.24, 8.634], [10.012, 4.357, 9.004], [6.704, 10.124, 9.812], [6.643, 8.289, 7.741], [4.08, 7.448, 9.532], [6.316, 5.879, 10.752], [0.965, 0.368, 13.407], [7.672, 0.173, 7.533], [0.584, 7.967, 12.212], [0.144, 10.117, 7.74], [0.609, 8.67, 5.572], [5.844, 3.1, 6.87], [0.024, 8.908, 8.821], [0.727, 7.261, 6.372], [7.322, 1.73, 5.347], [0.146, 6.478, 11.751], [1.303, 5.34, 11.682], [3.307, 6.682, 10.754], [1.306, 0.767, 5.815], [0.179, 10.134, 6.11], [5.087, 9.978, 13.67], [0.671, 2.4, 7.788], [9.61, 5.866, 12.846], [3.73, 6.478, 6.639], [7.495, 7.1, 5.612], [5.241, 1.913, 10.473], [7.357, 3.101, 6.253], [10.119, 5.436, 19.025], [5.97, 3.513, 17.336], [7.396, 7.025, 22.225], [8.752, 6.823, 14.303], [9.343, 3.622, 16.969], [8.544, 1.775, 22.653], [7.205, 2.84, 15.188], [8.87, 3.526, 20.84], [7.698, 8.518, 17.123], [9.188, 6.038, 16.127], [3.294, 5.272, 22.651], [0.896, 3.522, 20.647], [0.857, 8.774, 22.606], [4.055, 3.535, 17.991], [5.957, 1.764, 16.223], [8.545, 8.773, 22.653], [0.146, 3.568, 18.424], [6.145, 3.527, 20.64], [5.253, 6.351, 14.297], [2.427, 1.268, 14.976], [1.821, 6.403, 18.748], [7.396, 3.525, 22.227], [3.3, 8.779, 22.65], [6.104, 8.776, 22.594], [4.736, 8.777, 21.12], [9.029, 0.545, 14.157], [9.988, 8.776, 21.131], [3.299, 1.776, 22.649], [3.571, 0.031, 13.821], [3.615, 3.525, 20.832], [10.463, 1.73, 18.997], [4.5, 5.298, 18.927], [7.086, 5.684, 14.782], [3.62, 7.026, 20.84], [4.179, 1.903, 18.987], [4.735, 1.777, 21.12], [7.399, 0.024, 22.226], [0.855, 1.777, 22.608], [9.987, 1.776, 21.132], [2.149, 3.524, 22.23], [7.342, 9.749, 18.73], [1.802, 10.402, 16.268], [8.868, 7.028, 20.835], [6.099, 5.276, 22.597], [2.149, 7.025, 22.231], [6.146, 7.024, 20.638], [0.898, 7.028, 20.646], [7.242, 5.947, 17.925], [3.619, 0.028, 20.833], [2.016, 4.356, 18.06], [8.101, 8.379, 13.174], [2.154, 0.025, 22.232], [3.847, 2.071, 16.286], [5.339, 6.999, 18.027], [1.69, 5.055, 15.08], [7.095, 0.681, 17.424], [5.557, 8.809, 18.902], [0.851, 5.28, 22.598], [5.164, 7.134, 16.118], [8.542, 5.278, 22.65], [4.733, 5.275, 21.122], [7.619, 4.497, 16.44], [6.103, 1.778, 22.594], [9.158, 8.794, 19.103], [3.247, 7.468, 18.064], [8.99, 7.113, 17.876], [0.529, 2.314, 14.947], [8.872, 0.025, 20.84], [0.898, 0.024, 20.651], [6.147, 0.024, 20.64], [9.843, 9.356, 13.031], [9.983, 5.278, 21.126], [2.585, 2.234, 11.872], [1.736, 8.085, 15.697], [5.144, 8.366, 13.704], [2.07, 0.333, 18.572], [6.448, 8.224, 12.21], [4.354, 4.726, 15.226], [10.102, 8.289, 14.816], [0.6, 7.404, 17.605], [7.461, 1.591, 13.724], [0.172, 4.15, 15.383], [7.86, 9.932, 15.67], [6.052, 0.289, 14.718], [2.327, 10.114, 12.233]]}, "structure_after_r2SCAN": {"cell_angstrom": [10.5, 10.5, 28.0], "elements": "O O O O Si O Si O O O O O Si O O Si Si Si O Si Si O O O Si O Si O O Si O O O Si O O O O O Si Si O O Si O O O O O Si Si O O O O O O Si Si O Si O O O Si Si O O Si O O Si O O Hf Hf O O O O O O O O O Hf Hf O Hf O Hf Hf Hf Hf O O Hf O Hf O O O O O O O O Hf Hf O Hf Hf Hf O O O Hf O O O O O O Hf O Hf O O O O O O Hf Hf O O O Hf O O O O Hf Hf Li Pb O Pb Li O O O Li Li Li O Li", "tags": "1011000011011110101110010000111011011111000100010111010000001110010100101121121211222112121112222122121112122222112222212112111112122121111222121111111111111", "positions_angstrom": [[3.743, 9.026, 9.343], [8.443, 6.073, 7.888], [6.077, 6.07, 12.236], [5.591, 10.249, 12.077], [9.724, 2.888, 8.369], [2.887, 0.908, 8.074], [4.263, 3.494, 7.041], [10.034, 6.24, 5.878], [1.259, 9.408, 9.745], [9.484, 10.349, 11.279], [4.219, 4.968, 6.375], [10.082, 6.658, 10.181], [4.587, 3.306, 10.064], [5.676, 4.466, 10.078], [2.747, 2.893, 13.694], [7.697, 0.242, 5.899], [10.21, 1.369, 13.747], [8.454, 5.959, 6.255], [7.476, 1.477, 11.538], [2.872, 5.338, 11.538], [2.838, 4.381, 14.347], [3.634, 6.554, 8.236], [2.22, 6.694, 6.072], [9.826, 2.219, 12.373], [1.938, 1.7, 6.987], [7.77, 4.581, 5.664], [6.352, 8.117, 6.158], [4.83, 7.526, 6.014], [5.656, 7.154, 9.941], [6.204, 0.666, 10.9], [7.859, 5.584, 10.316], [3.028, 2.708, 6.285], [8.905, 8.804, 9.08], [9.112, 5.678, 9.311], [8.655, 2.882, 7.182], [9.281, 1.98, 9.654], [3.38, 5.466, 13.086], [3.392, 3.849, 11.054], [2.766, 0.673, 10.758], [9.084, 1.389, 11.148], [7.491, 9.409, 8.542], [9.236, 10.458, 5.455], [0.541, 7.594, 7.973], [2.65, 10.336, 9.421], [6.641, 9.567, 5.426], [3.904, 3.24, 8.634], [10.012, 4.357, 9.004], [6.669, 10.091, 9.781], [6.643, 8.289, 7.741], [4.08, 7.439, 9.531], [6.316, 5.815, 10.685], [0.857, 0.241, 13.332], [7.672, 0.173, 7.533], [0.594, 7.903, 12.203], [0.144, 10.117, 7.74], [0.609, 8.67, 5.572], [5.844, 3.1, 6.87], [0.024, 8.908, 8.821], [0.727, 7.261, 6.372], [7.322, 1.73, 5.347], [0.146, 6.43, 11.703], [1.282, 5.276, 11.562], [3.308, 6.669, 10.75], [1.306, 0.767, 5.815], [0.179, 10.134, 6.11], [4.956, 9.805, 13.542], [0.671, 2.4, 7.788], [9.59, 5.779, 12.749], [3.73, 6.478, 6.639], [7.495, 7.1, 5.612], [5.216, 1.87, 10.444], [7.357, 3.101, 6.253], [10.076, 5.095, 18.762], [5.896, 3.239, 17.184], [7.379, 6.684, 21.952], [8.592, 6.651, 14.162], [9.196, 3.33, 16.771], [8.526, 1.434, 22.38], [7.033, 2.56, 15.018], [8.853, 3.186, 20.567], [7.657, 8.198, 16.923], [9.129, 5.724, 15.889], [3.276, 4.931, 22.377], [0.879, 3.182, 20.374], [0.84, 8.434, 22.332], [3.983, 3.224, 17.825], [5.88, 1.466, 16.138], [8.528, 8.432, 22.38], [0.07, 3.215, 18.146], [6.127, 3.186, 20.367], [5.144, 6.212, 14.187], [2.342, 1.1, 14.837], [1.807, 6.051, 18.471], [7.379, 3.184, 21.953], [3.282, 8.438, 22.376], [6.086, 8.436, 22.321], [4.718, 8.436, 20.847], [8.939, 0.4, 14.084], [9.97, 8.435, 20.858], [3.281, 1.435, 22.376], [3.462, -0.088, 13.633], [3.598, 3.184, 20.559], [10.391, 1.391, 18.734], [4.399, 5.021, 18.69], [6.955, 5.459, 14.638], [3.602, 6.685, 20.567], [4.225, 1.529, 18.72], [4.718, 1.436, 20.846], [7.382, -0.317, 21.953], [0.837, 1.436, 22.335], [9.97, 1.435, 20.859], [2.132, 3.183, 21.957], [7.342, 9.43, 18.519], [1.764, 10.174, 16.062], [8.851, 6.688, 20.562], [6.081, 4.935, 22.324], [2.132, 6.684, 21.958], [6.128, 6.683, 20.365], [0.88, 6.687, 20.373], [7.165, 5.662, 17.707], [3.601, -0.313, 20.56], [1.954, 3.999, 17.789], [7.986, 8.24, 13.013], [2.136, -0.316, 21.958], [3.779, 1.846, 16.121], [5.283, 6.734, 17.814], [1.532, 5.033, 14.953], [7.116, 0.381, 17.246], [5.507, 8.509, 18.678], [0.834, 4.939, 22.325], [5.171, 7.084, 15.926], [8.524, 4.937, 22.376], [4.715, 4.934, 20.849], [7.49, 4.212, 16.234], [6.086, 1.437, 22.32], [9.171, 8.46, 18.848], [3.181, 7.179, 17.789], [8.96, 6.774, 17.67], [0.456, 2.173, 14.913], [8.854, -0.316, 20.567], [0.88, -0.317, 20.378], [6.129, -0.316, 20.367], [9.715, 9.228, 12.964], [9.966, 4.938, 20.852], [2.598, 2.198, 11.84], [1.624, 7.796, 15.449], [4.97, 8.198, 13.476], [2.095, -0.035, 18.309], [6.327, 8.105, 12.068], [4.185, 4.647, 15.231], [9.922, 8.115, 14.72], [0.561, 7.051, 17.359], [7.327, 1.341, 13.62], [-0.0, 4.104, 15.222], [7.793, 9.693, 15.577], [5.92, -0.001, 14.658], [2.154, 9.992, 12.1]]}, "run_times": ["melt and quench of 2 cells with the learned potential PET-MAD, 64 runs (157 atoms): 3,296 to 5,521 s each on 4 vCPUs (AMD EPYC, Intel Xeon).", "r²SCAN relaxation, 126 runs (157 atoms): 100 to 691 s each on 16 vCPUs (AMD EPYC, Intel Xeon).", "HSE06 single point, 4 runs (157 atoms): 333 to 671 s each on 16 vCPUs (AMD EPYC, Intel Xeon)."]}